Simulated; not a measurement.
{"formula": "Sr2Ga2Sn3", "space_group": "C2/m", "property": "relaxed structure and formation energy", "method": {"name": "r²SCAN", "program": "dft", "known_error": "On alloys and other crystals with few anions or none in our tests, it missed measured formation enthalpies by 0.05 eV per atom and volumes by 1.5% on average. Its competing phases and elements may have used any of our builds. Put on one zero, their energies agreed within 0.13 meV per atom in nine of ten, but about one magnetic run in fifty ended in another state."}, "notes": ["DFT took every step of the relaxation. No distortion of lower symmetry was looked for, except any that an order of spins or orbitals brings, so the crystal may be unstable against one.", "The values with spin–orbit coupling rest on a further run, with no atom moved. All the others leave it out.", "The hull is built from a list of measured and predicted phases of these elements, in the same method. Most of those were relaxed by a learned potential and then loosely by DFT, which in a few left the potential's cell as it was.", "The states at the Fermi level are averaged over about 0.1 eV.", "A label such as Sn1 counts that element's sites, in the structure's order.", "The formation energy is relative to fcc Sr (ferromagnetic in r²SCAN, unlike the real metal; the moments lower that metal by about 8 meV per Sr atom), α-Ga and grey Sn.", "Our list of phases has no other structure of this formula, so none was compared.", "r²SCAN puts grey tin, the reference for Sn, about 0.1 eV per atom too far below white tin, the metal (against the real difference in Mehl et al., arXiv:2010.07168). So a metal's formation energy can be about 0.1 eV too high for each Sn atom, as our fit to measured intermetallics also finds, with a wide scatter. That changes its energy above the hull only where elemental Sn is a competing phase."], "caution": "Some of these results are doubtful; see the notes after them.", "values": {"formation_energy_eV_per_atom": -0.504, "energy_above_hull_meV_per_atom": 56, "cohesive_energy_eV_per_atom": 3.23, "band_gap_eV": 0.0, "states_at_fermi_level_per_eV_per_atom": 0.31, "unenhanced_sommerfeld_coefficient_mJ_per_K2_per_mol_of_atoms": 0.73, "density_g_per_cm3": 5.84, "volume_Å3_per_atom": 27.23, "magnetic_order": "none", "formation_energy_with_spin_orbit_eV_per_atom": -0.504, "band_gap_with_spin_orbit_eV": 0.0, "states_at_fermi_level_with_spin_orbit_per_eV_per_atom": 0.31, "dimensions_of_bonding": 3, "is_polar": false, "nearest_neighbours_Å": {"Ga–Ga": 2.6, "Ga–Sn": 2.78, "Sr–Ga": 3.35}, "neighbours": {"Sr": "5 Ga (2 at 3.35, 2 at 3.54 and 1 at 3.91 Å), 8 Sn at 3.36 to 4.14 Å and 2 Sr at 4.29 Å", "Ga": "1 Ga at 2.60 Å, 4 Sn (2 at 2.78 and 2 at 3.08 Å) and 4 Sr (2 at 3.35 and 2 at 3.54 Å)", "Sn1": "2 Ga at 3.08 Å, 4 Sn at 3.32 Å and 6 Sr (4 at 3.46 and 2 at 4.14 Å)", "Sn2": "3 Ga (2 at 2.78 and 1 at 3.08 Å), 2 Sn at 3.32 Å and 5 Sr at 3.36 to 3.77 Å"}, "lowest_mixture_of_other_formulas": [{"formula": "SrSn2", "space_group": "P6_3mc", "share_of_atoms": 0.643, "formation_energy_eV_per_atom": -0.604, "structure_is_by_analogy": true}, {"formula": "SrGa4", "space_group": "I4/mmm", "share_of_atoms": 0.357, "formation_energy_eV_per_atom": -0.479, "structure_is_from": "the Materials Project"}], "energy_above_that_mixture_meV_per_atom": 56}, "structure": {"cell": {"a": 11.777, "b": 4.547, "c": 7.398, "beta": 105.79}, "sites": [["Sr", "4i", 0.3623, 0, 0.224], ["Ga", "4i", 0.0908, 0, 0.4319], ["Sn", "2a", 0, 0, 0], ["Sn", "4i", 0.3352, 0, 0.7207]], "relaxed_in": "r²SCAN", "before_relaxation": {"source": "a calculated one from the Alexandria database", "space_group": "C2/m", "cell": {"a": 11.798, "b": 4.63, "c": 7.404, "beta": 106.21}, "sites": [["Sr", "4i", 0.3627, 0, 0.2244], ["Ga", "4i", 0.093, 0, 0.4339], ["Sn", "2a", 0, 0, 0], ["Sn", "4i", 0.3348, 0, 0.7228]]}}, "notes_on_the_results": {"notes": ["Started from a learned potential's guess instead, DFT relaxes the crystal into another form, which isn't clearly lower.", "The relaxed crystal is itself among the listed phases, one from Alexandria.", "No moments survive from a start with parallel spins."]}, "run_times": {"relaxation_and_ground_state": ["The learned potential PET-MAD, first guess at the structure, which DFT may not use (7 atoms): 12 s on 4 vCPUs (AMD EPYC).", "r²SCAN single point, 6 runs (7 atoms): from 11 s (192 k-points, light settings) to 19 s (192 k-points, spin-polarised, light settings) on 4 vCPUs (AMD EPYC), summing to 85 s.", "r²SCAN single point, 2 runs (7 atoms): 10 s (480 k-points) and 11 s (576 k-points) on 16 vCPUs (AMD EPYC).", "r²SCAN relaxation, 3 runs (7 atoms): from 12 s (192 k-points, 7 steps) to 20 s (576 k-points, 5 steps) on 16 vCPUs (AMD EPYC), summing to 44 s.", "r²SCAN relaxation (7 atoms, 72 k-points, 5 steps): 16 s on 4 vCPUs (AMD EPYC).", "r²SCAN single point with band energies (7 atoms, 240 k-points, bands at 348 k-points): 11 s on 16 vCPUs (AMD EPYC).", "r²SCAN single point with density of states (7 atoms, 108 k-points, 864-point k-mesh for the density of states): 10 s on 16 vCPUs (AMD EPYC).", "r²SCAN+SOC single point with density of states (7 atoms, 108 k-points, 864-point k-mesh for the density of states): 31 s on 16 vCPUs (AMD EPYC).", "Together these used 39 vCPU-minutes."]}}